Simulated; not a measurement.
{"formula": "Na5Nd4Si4O16F", "space_group": "I-4", "property": "point defect", "of": {"defect": "F on O's site", "site": ["O", "8g", 0.2021, 0.7697, 0.0532]}, "method": {"name": "HSE06 supercell at one k-point, with the atoms held where r²SCAN left them after a search in PBEsol, and corrected for its size", "program": "VASP 6.6.1, with our DFT code for the band gap and the permittivities, and pydefect 0.10.1 for the correction"}, "notes": ["Only the nearest neighbours are listed, so longer bonds may be left out.", "The remaining notes are on the crystal's structure and ground state.", "Nd is calculated as trivalent, with its 4f electrons held in the core, so their moment and levels are left out. Its PAW file is pslibrary's, regenerated with an added f projector that was set by agreement with VASP.", "The gap in r²SCAN is usually too narrow, but the 4f levels that are left out, above all Pr's and Tb's, can really lie inside a wide gap, and make the real one narrower still."], "caution": "Some of these results are doubtful; see the notes after them.", "values": {"host_band_gap_eV": 6.32, "stable_charges": [1, -1], "transition_levels": [{"charges": "+1/-1", "above_valence_band_eV": 5.13, "below_conduction_band_eV": 1.19}]}, "structure": {"cell": {"a": 11.922, "c": 5.483}, "sites": [["Na", "2a", 0, 0, 0], ["Na", "8g", 0.0887, 0.3944, 0.4849], ["Nd", "8g", 0.1171, 0.8159, 0.4788], ["Si", "8g", 0.1016, 0.2476, 0.9905], ["O", "8g", 0.0362, 0.2155, 0.7396], ["O", "8g", 0.0464, 0.184, 0.2231], ["O", "8g", 0.106, 0.3835, 0.0293], ["O", "8g", 0.2021, 0.7697, 0.0532], ["F", "2b", 0, 0, 0.5]], "relaxed_in": "r²SCAN", "starting_structure": "a calculated one from the Materials Project"}, "ground_state": {"method": "r²SCAN", "program": "our DFT code", "energy_above_hull_meV_per_atom": 0, "magnetic_order_without_4f_moments": "none"}, "notes_on_the_results": {"notes": ["Charges from +1 to −1 were calculated, in a supercell of 90 atoms whose images lie 11.8 Å apart. There, at one mean-value k-point, away from Γ, VASP relaxed 13 defect structures with PBEsol, and then, with r²SCAN, the best at each charge that the defect held. A relaxation stops, often at its first step in the second functional, once it is predicted to gain under 4 meV more in the first or 8 meV in the second, and that gain is counted. One that runs out of steps may have up to 50 meV left. The size correction (after Kumagai and Oba) uses a static permittivity of 10.3 to 16.3 by axis. Of three sites it is on the one that is lowest at a charge of +1, by 0.13 and 0.30 eV in PBEsol. Its other charges were started only there, and on another site its levels may differ. Of the four sites that O has, only three were calculated.", "VASP then ran HSE06 on three of the defect's structures and on the perfect cell, with the atoms held. Those are the states that were stable in r²SCAN or might become so, and the hybrid hasn't tested any other charge. The valence-band top is the perfect cell's highest level, moved by r²SCAN's step from its k-point to the true top, and the gap of 6.3 eV is HSE06's by our DFT code. The 4f electrons of Nd are held in the core, so any band edge, level or trapping that they would bring is left out.", "As the Fermi level rises through the gap, the defect's charge goes from +1 to −1. (+1/−1) lies 5.13 eV above the valence-band top and 1.19 eV below the conduction-band bottom. It takes more than one electron at once (negative U), and there the charge 0 lies 0.30 eV higher.", "Counting from the valence-band top, the study from r²SCAN's energies, in the same gap, has (+1/−1) at 5.08 eV.", "At a charge of +1, it has 1 Si at 1.73 Å, 1 Nd at 2.55 Å and 1 Na at 2.64 Å, where O had 1 Si at 1.65 Å, 1 Nd at 2.42 Å and 1 Na at 2.45 Å. At a charge of −1, it has 1 Na at 2.15 Å and 2 Nd at 2.40 to 2.49 Å, where O had 1 Si at 1.65 Å, 2 Nd at 2.42 to 2.60 Å and 1 Na at 2.45 Å (of which 1 Si is now 3.17 Å away), and lies 0.5 Å off the site, and one Si atom has moved 1.0 Å away from the defect's site.", "HSE06 often makes so wide a gap too narrow, by a few tenths of an eV or, in the widest, by over 2 eV, so levels may lie further from one edge or both than is given, and one just inside the true gap may be missed."], "on_the_method": {"known_error": "This sort of defect wasn't checked systematically, but donors' levels deeper than 0.1 eV were 0.3 eV from measured ones on average, and anion vacancies' 0.5 eV."}}, "run_times": {"this_property": ["Our DFT code, r²SCAN single point (30 atoms, 24 k-points): 17 s on 4 vCPUs (AMD EPYC).", "Our DFT code, HSE06 single point with band energies (30 atoms, 24 k-points, bands at 1 k-point): 2.0 min on 16 vCPUs (AMD EPYC).", "Our DFT code, r²SCAN single point with band energies (30 atoms, 81 k-points, bands at 4 k-points): 13 s on 16 vCPUs (AMD EPYC).", "Our DFT code, r²SCAN DFPT Γ-point phonons, permittivity and Born charges with their ground state (30 atoms, 24 k-points): 16 min on 16 vCPUs (AMD EPYC).", "pydefect, finite-size charge corrections, 14 runs: 2 to 3 s each on 4 vCPUs (AMD EPYC), summing to 31 s.", "Its runs, timed or not, include those on the perfect crystal, and the semilocal search for the defect's structures."]}}